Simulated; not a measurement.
{"formula": "Fe2P2O7", "space_group": "C2/m", "property": "altermagnetism and spin splitting", "method": {"name": "r²SCAN+U (U = 2.5 eV on Fe)", "program": "dft", "known_error": "Its classing of a given order agreed with a second analysis for all 137 antiferromagnets in our tests, so it is as sure as the calculated order and structure."}, "notes": ["These values belong to the calculated collinear order, which may well not be the real one, and another order would have others.", "The remaining notes are on the crystal's structure and ground state.", "A measured crystal that otherwise matches it is reported with a distortion to a lower symmetry, which the calculated one lacks.", "In our tests on oxides, the gap in r²SCAN with a U missed measured ones by 0.5 eV on average, and was about as often too wide as too narrow.", "r²SCAN+U can choose the wrong magnetic order, or give one to a crystal that really has none."], "structure": {"cell": {"a": 6.621, "b": 8.561, "c": 4.449, "beta": 103.97}, "sites": [["Fe", "4g", 0, 0.3075, 0], ["P", "4i", 0.2153, 0, 0.4067], ["O", "2c", 0, 0, 0.5], ["O", "4i", 0.3769, 0, 0.7149], ["O", "8j", 0.2219, 0.1477, 0.2184]], "relaxed_in": "r²SCAN+U (U = 2.5 eV on Fe)", "starting_structure": "a guess, made by putting other elements into another crystal's structure, and relaxing or resizing it with learned potentials"}, "values": {"is_altermagnet": false, "largest_spin_moment_within_a_sphere_μB": 3.48}, "ground_state": {"method": "r²SCAN+U", "program": "dft", "energy_above_hull_meV_per_atom": 8, "magnetic_order": "antiferromagnetic"}, "notes_on_the_results": {"notes": ["In the calculated order, spins are parallel out to 3.30 Å, and opposed in half of the Fe–Fe pairs at 3.45 Å and in all at 4.45 Å. The real crystal's pattern can be another.", "It isn't an altermagnet, since a translation takes one spin's atoms to the other's, which makes the two spins' bands the same at every k-point. None of the orders that were searched is one.", "The remaining notes are on the crystal's structure and ground state.", "The crystal lies 8 meV per atom above another structure of this formula, a measured one (COD 4000291) in space group P2_1/c."]}}